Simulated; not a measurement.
{"formula": "Rb2MnI2Cl4", "space_group": "I4/mmm", "property": "effective masses", "method": {"name": "r²SCAN+U+rVV10 without spin–orbit coupling or phonons, as the bare bands' conductivity masses, averaged over each edge's carriers at 300 K", "program": "The DFT code and BoltzTraP2 26.3.1", "known_error": "We have no test on magnets, whose masses depend strongly on the functional and the U."}, "notes": ["A carrier's mass is the harmonic mean over directions.", "The distance to the next band is the least at one k-point, among the states within 0.1 eV of the edge.", "A density-of-states mass is that of one band with both spins which would hold as many carriers.", "The moments are held in their order, which a real crystal may have lost at 300 K. Another order, even of nearly the same energy, can halve or double a heavy mass.", "These masses can depend strongly on the U, and with the same U two codes differed by a quarter in one of our tests. Real carriers in such a crystal may hop as small polarons, which are left out.", "Coordinates of k are in the reciprocal axes of the conventional cell.", "The remaining notes are on the crystal's structure and ground state.", "In our tests on five chlorides and bromides, the gap in r²SCAN with a U was up to 1.5 eV too narrow.", "With spin–orbit coupling a gap in r²SCAN+U+rVV10 is usually too narrow, so it needn't be nearer the real one than the gap without.", "r²SCAN+U+rVV10 can choose the wrong magnetic order, or give one to a crystal that really has none."], "caution": "Some of these results are doubtful; see the notes after them.", "structure": {"cell": {"a": 7.813, "c": 9.06}, "sites": [["Rb", "4d", 0, 0.5, 0.25], ["Mn", "2a", 0, 0, 0], ["I", "4e", 0, 0, 0.3234], ["Cl", "8h", 0.2064, 0.2064, 0]], "relaxed_in": "r²SCAN+U+rVV10 (U = 1.7 eV on Mn)", "starting_structure": "a calculated one from the Alexandria database"}, "values": {"electron_mass_mₑ": 0.4, "electron_masses_by_direction_mₑ": {"in the ab plane": 1.5, "along c": 0.16}, "electron_density_of_states_mass_mₑ": 0.41, "effective_density_of_conduction_states_at_300_K_per_cm3": 6.6e+18, "conduction_bottom_at": "zone-boundary point k = (0, 0, 1)", "distance_to_the_next_conduction_band_of_its_spin_eV": 0.23, "distance_to_the_conduction_bottom_of_the_other_spin_eV": 2.35, "hole_mass_mₑ": 0.58, "hole_masses_by_direction_mₑ": {"in the ab plane": 3.6, "along c": 0.22}, "hole_density_of_states_mass_mₑ": 1.2, "effective_density_of_valence_states_at_300_K_per_cm3": 3.4e+19, "valence_top_at": "Γ", "distance_to_the_next_valence_band_of_its_spin_eV": 0.16, "distance_to_the_valence_top_of_the_other_spin_eV": 0.11}, "ground_state": {"method": "r²SCAN+U+rVV10", "program": "dft", "energy_above_hull_meV_per_atom": 132, "magnetic_order": "ferromagnetic"}, "notes_on_the_results": {"notes": ["Spin–orbit coupling, which is left out, takes much of r²SCAN+U+rVV10's gap, so the real masses may be far from these, and even several times lighter.", "The gap of these bands, 0.23 eV, is well under HSE06's, 0.66, but HSE06 can overstate the gaps of such compounds, so either may be the nearer.", "The real crystal may be a metal, without these band edges.", "The remaining notes are on the crystal's structure and ground state.", "The crystal's relaxation moved far from the starting structure."]}, "run_times": {"this_property": ["r²SCAN+U+rVV10 single point with band energies, 6 runs (9 atoms, 128 k-points, spin-polarised): from 13 s (bands at 27 k-points) to 58 s (bands at 247 k-points) on 16 vCPUs, summing to 3.3 min.", "r²SCAN+U+rVV10 single point with band energies (9 atoms, 128 k-points, bands at 1 k-point, spin-polarised): 23 s on 4 vCPUs (Intel Xeon).", "BoltzTraP2, band interpolation and Boltzmann transport (9 atoms, 7 bands, 617 irreducible k-points): 13 s on 4 vCPUs (AMD EPYC).", "Together these used 55 vCPU-minutes."]}}